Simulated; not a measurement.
{"material": "amorphous InGaZnO₄", "defect": "Na in place of Zn", "method": "These results are calculated by density functional theory, in the hybrid HSE06 unless a key names another functional. The film is modelled by 6 periodic cells, with no surface, which were chosen from 8 for a low energy and a wide gap. First the learned potential PET-MAD-S 1.6 quenched them from the melt at about 60 K/ps, with springs to keep hot anions from pairing. r²SCAN then aged each by keeping whichever of over 100 local disturbances lowered it, and r²SCAN+rVV10 relaxed it to zero stress. Plain r²SCAN then relaxed its atoms once more. Each site is a random Zn atom of a cell. The film only relaxes about the defect, and isn't melted or annealed with it, so an impurity that was there during growth may be bonded otherwise. Our plane-wave PAW DFT code relaxed each charge at fixed volume and spin, first in r²SCAN (500 eV) from distorted starts and from the neighbouring charges' structures, and then in HSE06 (450 eV) from the best of those, at the k-point (¼, ¼, ¼), with Γ too for the band edges. Spin–orbit coupling and zero-point motion are left out. Charged cells have Kumagai and Oba's correction, and vertical levels that of Gake et al., both in our own code, with the film's dielectric constants from perturbation theory in r²SCAN, at Γ in one to three of its cells.", "known_error": "In our tests, mostly on vacancies, H and main-group guests in oxides and nitrides, a site's thermodynamic level in HSE06 moved by 0.05 eV in VASP at the same structures (root mean square), by 0.2 in a cell four times as large, and by 0.2 with 60% more starts, which moved a mean of six sites by 0.1. Most hardly moved, and a few by 1 eV or more. Those starts moved HSE06's vertical levels by 0.4 eV, and formation energies in both HSE06 and r²SCAN by 0.2, apart from two sites in Si₃N₄. Where we compared them, HSE06's gaps of such cells lay from about 1.5 eV under measured ones (SiO₂ and AlN) to about 1 over (Nb₂O₅), so whether a level near an edge is in a real film's gap isn't settled.", "check_against_measurements": "In HSE06, eleven vertical levels in amorphous oxides were 0.9 eV from measured absorption, photoemission and detrapping energies (root mean square), which misses our bar of 0.6, though an absorption also has the attraction that these leave out. The error in a change was 1.2 eV, against 2.1 for predicting none. HSE06's thermodynamic levels in two silicate glasses failed against redox potentials in melts: under 80% of pairs were in order, and changes were worse than predicting none. A melt compensates each charge and these cells don't, and the errors follow the defect's charge, by about 1 eV for each unit.", "definitions": "A level is the Fermi level at which two relaxed charges are equal in energy, whatever barrier lies between them. A vertical level keeps the atoms of its first charge, and has no attraction between electron and hole. Each method's edges are its own highest filled and lowest empty levels of the same cell with nothing added. They can be tail states, and they and the film's own traps can lie on the miscoordinated atoms that a fast quench leaves. U is the level at which a charge gains an electron less that at which it loses one. It is given only at sites where every carrier is on or beside the defect, and the spin on the Na changes in both steps with no bond between anions made or broken, so its mean needn't be the difference of the mean levels. A carrier counts as spread if under about half of it lies in a sphere of 15 atoms' volume. So small a cell can't hold a shallow, hydrogen-like state. A state with no unpaired electron is spin-restricted. Each method has its own state of each charge, which is the lowest that it found, except that one with a spread carrier has to be 0.7 eV lower to count, and one with a carrier trapped elsewhere 0.5 eV. Charges that weren't tried can be lower, as the film itself can trap further carriers. A bond is any contact within 0.45 Å of the covalent radii's sum that no third atom bridges at over 80°. Formation energies have the Fermi level at the method's own valence edge, and exchange atoms with bcc Na and hcp Zn. They leave out what the glass itself gained, where undoing the defect shows a gain. If the Na held all the change, its formal valence would be the charge plus 2. An atom's spin or share is that in its Voronoi cell.", "charges_tried": ["0", "−1"], "site": "4 of 6", "place_angstrom": [1.98, 9.57, 5.04], "bonds_of_the_Zn_that_was_there_in_r2scan": "O at 1.93, O at 1.93, O at 1.97, O at 2.03 Å", "the_host_cells_atoms_by_number_of_bonds_in_r2scan": {"Ga": {"4": 9, "5": 5, "6": 1}, "In": {"5": 5, "6": 10}, "O": {"3": 24, "4": 36}, "Zn": {"4": 11, "5": 4}}, "structure_before_relaxing_made_from_the_r2scan_host": {"lattice_angstrom": [[10.903, -0.011, -0.027], [-0.012, 10.698, -0.102], [-0.027, -0.1, 10.955]], "positions_angstrom": {"Ga1": [5.69, 5.49, 4.15], "Ga2": [9.83, 1.01, 4.79], "Ga3": [9.52, 4.23, 11.1], "Ga4": [4.11, -0.54, 3.29], "Ga5": [3.78, 9.61, 0.17], "Ga6": [2.34, 6.7, 9.95], "Ga7": [9.78, 8.36, 5.24], "Ga8": [8.16, 7.44, -0.08], "Ga9": [10.02, 4.22, 5.88], "Ga10": [1.46, 1.82, 6.13], "Ga11": [1.55, 4.39, 7.52], "Ga12": [-0.01, 6.71, 0.47], "Ga13": [7.14, 2.9, 5.71], "Ga14": [5.01, 8.21, 5.47], "Ga15": [5.27, 1.11, 8.09], "In16": [8.59, 1.51, 8.51], "In17": [2.72, 9.09, 8.07], "In18": [6.26, 4.55, 12.26], "In19": [7.21, 10.22, 10.59], "In20": [3.75, 6.66, 1.92], "In21": [1.58, 0.93, 1.96], "In22": [7.14, 10.53, 5.3], "In23": [9.68, 1.56, 0.81], "In24": [7.26, 4.57, 8.95], "In25": [11.16, 9.44, 10.3], "In26": [0.88, 8.36, 2.6], "In27": [9.12, 5.59, 3.28], "In28": [4.13, 5.8, 7.1], "In29": [4.2, 4.17, -1.23], "In30": [3.87, 2.98, 3.33], "O31": [9.85, 7.59, 10.16], "O32": [3.21, 2.49, 10.66], "O33": [10.76, 5.06, 7.33], "O34": [8.02, 0.63, 1.49], "O35": [9.54, 3.87, 1.92], "O36": [7.96, 1.67, 4.49], "O37": [6.08, 3.6, 10.45], "O38": [9.01, 0.54, 6.68], "O39": [3.69, 0.23, 8.37], "O40": [5.23, 7.38, 3.78], "O41": [9.3, 10.7, 9.89], "O42": [10.69, 9.85, 1.39], "O43": [1.63, 2.57, 7.81], "O44": [3.7, 7.79, 6.78], "O45": [4.45, 4.93, 2.85], "O46": [3.91, 9.66, 4.97], "O47": [2.21, 10.51, 0.02], "O48": [7.72, 8.63, 1.25], "O49": [5.56, 3.63, 4.93], "O50": [2.52, 4.99, 6.0], "O51": [9.61, 8.48, 7.1], "O52": [2.04, 9.99, 3.12], "O53": [8.32, 4.37, 5.25], "O54": [5.74, 2.71, 2.07], "O55": [2.07, 6.73, 3.03], "O56": [0.3, 5.04, -0.19], "O57": [-0.04, 4.95, 4.36], "O58": [3.71, 8.11, 9.82], "O59": [3.05, 5.4, 11.16], "O60": [10.59, 1.43, 3.07], "O61": [8.25, 6.23, 7.98], "O62": [0.65, 8.06, 4.85], "O63": [8.11, 5.48, 10.88], "O64": [6.79, 0.59, 8.94], "O65": [1.24, 7.59, 8.7], "O66": [5.65, 6.68, 0.85], "O67": [0.68, 2.01, 0.3], "O68": [3.73, 1.06, 2.41], "O69": [1.96, 3.17, 2.44], "O70": [5.79, 6.15, 5.9], "O71": [6.55, 8.85, 6.33], "O72": [7.79, 3.18, 7.49], "O73": [5.41, 5.67, 8.77], "O74": [10.7, 2.55, 5.58], "O75": [2.7, 5.26, 8.66], "O76": [1.02, 10.36, 8.58], "O77": [4.71, 2.93, 8.02], "O78": [8.9, 2.84, 10.13], "O79": [7.13, 5.43, 2.98], "O80": [0.73, 0.15, 5.84], "O81": [7.06, 8.27, 9.62], "O82": [9.15, 9.87, 4.26], "O83": [2.93, 2.13, 5.09], "O84": [6.08, 10.27, 3.39], "O85": [8.66, 7.05, 4.75], "O86": [10.09, 7.01, 2.05], "O87": [5.94, 1.32, 6.31], "O88": [4.17, 8.82, 1.79], "O89": [1.47, 7.77, 0.44], "O90": [5.23, 10.69, 0.02], "Zn91": [7.69, 8.19, 7.76], "Zn92": [10.29, 6.86, 8.16], "Zn93": [1.55, 6.1, 4.72], "Zn94": [0.2, 3.35, 3.21], "Zn95": [1.78, 3.77, 0.58], "Zn96": [10.51, 10.23, 7.29], "Zn97": [5.43, 7.18, 9.97], "Zn98": [4.33, 2.7, 6.2], "Zn99": [8.96, 9.74, 2.29], "Zn100": [7.74, 6.07, 6.13], "Zn101": [6.83, 1.35, 2.84], "Zn102": [2.18, 1.23, 9.48], "Zn103": [4.72, 1.74, 0.7], "Zn104": [6.16, 8.3, 2.34], "Na105": [1.98, 9.57, 5.04]}}, "gap_in_hse06_ev": 2.78, "gap_in_r2scan_ev": 1.63, "levels": [{"charges": "0/−1", "above_valence_edge_in_hse06_ev": 0.92, "below_conduction_edge_in_hse06_ev": 1.87, "above_valence_edge_in_r2scan_ev": 0.18, "notes_on_hse06": ["Here the spin changes on the atoms beside the Na, and hardly on the Na itself."]}], "vertical_levels": [{"from_charge": "0", "to_charge": "−1", "above_valence_edge_in_hse06_ev": 2.46, "below_conduction_edge_in_hse06_ev": 0.32}], "states_in_hse06": [{"charge": "0", "unpaired_electrons": 1, "carriers": "on or beside the defect", "lowest_of_the_charges_tried_at_fermi_levels": "below 0.92 eV", "formation_energy_in_r2scan_ev": 1.65, "bonds_of_the_added_Na": "O at 2.18, O at 2.22, O at 2.24, O at 2.26, O at 2.49 Å", "atoms_with_most_spin": [{"atom": "O52", "spin": 0.87, "from_the_added_atom_angstrom": 2.2, "bonds": "In at 2.13, In at 2.18, Na at 2.22 Å"}], "other_minima": [{"uncorrected_energy_over_this_in_hse06_ev": -0.46, "unpaired_electrons": 1, "carriers": "some trapped elsewhere in the film"}], "unpaired_electrons_tried_in_either_method": [1], "starts": {"HSE06": 3, "r²SCAN": 10}, "largest_force_ev_per_angstrom": 0.045, "relaxed_positions_of_atoms_that_moved_over_0.15_angstrom": {"Ga4": [4.4, -0.47, 3.35], "O46": [4.27, 9.79, 4.98], "O62": [0.46, 7.9, 4.73], "O84": [6.28, 10.31, 3.28], "O85": [8.52, 7.06, 4.67], "O88": [4.0, 8.87, 1.94], "Zn101": [6.94, 1.48, 2.84], "Na105": [2.17, 9.24, 5.27]}}, {"charge": "−1", "unpaired_electrons": 0, "lowest_of_the_charges_tried_at_fermi_levels": "above 0.92 eV", "formation_energy_in_r2scan_ev": 1.82, "correction_included_in_hse06_ev": 0.18, "bonds_of_the_added_Na": "O at 2.20, O at 2.21, O at 2.21, O at 2.24, O at 2.59, In at 3.00 Å", "unpaired_electrons_tried_in_either_method": [0], "starts": {"HSE06": 2, "r²SCAN": 8}, "largest_force_ev_per_angstrom": 0.017, "relaxed_positions_of_atoms_that_moved_over_0.15_angstrom": {"In22": [7.0, 10.52, 5.21], "O46": [4.27, 9.78, 4.97], "O62": [0.47, 7.92, 4.76], "O80": [0.59, 0.2, 5.77], "O84": [6.16, 10.29, 3.24], "Na105": [2.12, 9.37, 5.24]}}]}